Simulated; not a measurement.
{"title": "Surface group's replacement, on hydroxylated anatase TiO₂(001), with 4.7 terminal OH per nm²: phenol replaces a surface OH with OPh, releasing H₂O", "sort": "surface group's replacement", "process": "Steps of this sort occur in a surface's treatment before or during atomic layer deposition. These molecules and this surface are one of many combinations that were calculated for comparison, and need not be a working process.", "equation": "OH* + phenol → OPh* + H₂O", "notation": "A star marks what is bound to the surface.", "surface": "hydroxylated anatase TiO₂(001), with 4.7 terminal OH per nm²", "molecules": ["phenol", "H₂O, water"], "series": [{"series": "on several surfaces: phenol replaces a surface OH with OPh, releasing H₂O", "what_changes": "the surface", "here": "hydroxylated anatase TiO₂(001), with 4.7 terminal OH per nm²"}, {"series": "on hydroxylated anatase TiO₂(001), with 4.7 terminal OH per nm²: HY replaces a surface OH with Y, releasing H₂O", "what_changes": "the molecule HY", "here": "phenol"}], "method": {"slab": "The slab was cut from the bulk crystal, with 4 trilayers, of which the lowest 2 are held. Split water has opened every third row of its Ti–O–Ti bridges, at places that were sought with the learned potential PET-MAD and ranked in r²SCAN+rVV10. Its back has the same ending, which is held too. The cell has r²SCAN+rVV10's own lattice constants. The spacing of the opened rows is this cell's, and the slab leaves out the real clean face's reconstruction. One OH in six gives no hydrogen bond. For this record DFT relaxed all but the 63 held atoms of the slab's 126 (Ti₃₆H₁₂O₇₈), in a periodic cell of 11.33 by 11.33 Å at 90° (1.28 nm²) that is 27.5 Å high.", "dft": "Plane-wave PAW DFT in our DFT code, with a cutoff of 540 eV (around which the plane waves fade out), a 2×2 mesh of k-points shifted from Γ by 0.5 and 0.5 of a step, Gaussian smearing of 0.01 eV and a dipole correction. Each gas is one molecule in a box, at the same cutoff. Structures were converged on r²SCAN+rVV10's own forces, to 0.03 eV/Å unless a doubt says otherwise, by our optimiser, in which a learned potential only chooses the next point. Each energy is then a single point with a search for lower electronic states, magnetic ones included. The values in HSE06-D3(BJ), rev-vdW-DF2 and RPBE are such single points on r²SCAN+rVV10's structures, and not those methods' own minima or saddles. RPBE has no dispersion term, so can put a state that dispersion binds, as it does a large adsorbed molecule, far too high.", "search": "Paths were searched with the potential PET-MAD (PET-MAD-S 1.6, learned from r²SCAN without spin), with D3(BJ) added. From 4 choices of reacting atoms it relaxed 224 poses with the bonds half made, tried to climb from 32 of them to saddles, and drove the bonds from 20 other starts, and found 45 paths, repeats included. The choices were of these sorts: in place of an OH bonded to one Ti, with the molecule's hydrogen going straight to the OH; in place of an OH bonded to one Ti, with the molecule's proton passed on by an OH bonded to one Ti. A second learned potential made 173 further searches for saddles and relaxed 200 poses of the adsorbed gas. 4 of the lowest paths were then tried in DFT. The record gives one that runs downhill from the gas if there is one, and otherwise the lowest, preferring those without side reactions. Each saddle has a negative curvature in DFT, and was followed down on both sides. A lower path, or another reaction altogether, may exist. Any barrier between the gas and the path's start wasn't searched for in DFT.", "zero_point_terms": "They are harmonic, from the vibrations of 20 atoms at and around the reacting bonds, with all the others held. Each is for r²SCAN+rVV10's own states, and needn't suit a method whose value is between others.", "warnings": "The optimiser's points go through the program's interface for dynamics, which can warn of a trajectory's energy whenever the search jumps to an unrelated structure. A real change of electronic state at a given structure shows against its single point, and is then listed as a doubt."}, "known_errors": ["This sort of step hasn't been checked against measurements. Where 17 of our saddles' energies from the gas were set against experiments, mostly for small molecules on silicon and metals, r²SCAN+rVV10 was off by 0.38 eV on average (70% of their mean size), and too low in 16. On the same structures the error was 0.30 eV (55%) in rev-vdW-DF2, 0.28 eV (51%) in RPBE.", "In 97 random steps of this kind, searched with one potential, a second search with twice the tries found a path more than 0.1 eV lower, or one with no barrier, in 16, where barriers averaged 0.9 eV. Three slower ones hadn't ended, and neither search can find a mechanism that wasn't among its routes.", "On our structures, mostly of non-metals, VASP's single points repeated 133 of r²SCAN+rVV10's barriers to 0.008 eV on average (1% of their mean size), and 159 reaction energies to 0.012 eV (1%). A finer k-mesh moved such values by under 0.01 eV on average (under 1%), and by 0.17 eV at most.", "Energies are electronic ones, extrapolated to no smearing, with no zero-point, thermal or entropy terms and no spin–orbit coupling. They hold for this slab and coverage, and the slab's size wasn't varied for this case."], "reacting_bonds": {"site_and_mechanism": "in place of an OH bonded to one Ti, with the molecule's hydrogen going straight to the OH", "bonds_to_form": ["H134–O119", "Ti108–O127"], "bonds_to_break": ["O127–H134"], "bonds_free_to_break_or_stay": ["Ti108–O119"]}, "outcome": "One saddle was found on the path. The path's largest rise is from the adsorbed complex to the products apart.", "values": [{"quantity": "barrier", "definition": "The energy of the saddle less that of the adsorbed complex. The path itself starts 0.39 eV above the latter, and no barrier between those two was calculated.", "eV": {"r²SCAN+rVV10": 0.49, "HSE06-D3(BJ)": 0.78, "rev-vdW-DF2": 0.61, "RPBE": 1.03}, "agreement": "The slab's 3 methods with dispersion span 0.29 eV, or 59% of r²SCAN+rVV10's value.", "zero_point_term_to_add_eV": {"r²SCAN+rVV10": -0.09}}, {"quantity": "saddle's energy from the gas", "definition": "The energy of the saddle less that of the reactants apart. It's negative where the saddle lies below the gas's level.", "eV": {"r²SCAN+rVV10": -0.42, "HSE06-D3(BJ)": -0.26, "rev-vdW-DF2": -0.2, "RPBE": 1.02}, "agreement": "The slab's 3 methods with dispersion agree on the sign, and span 0.22 eV, or 52% of r²SCAN+rVV10's value. RPBE, without dispersion, has the opposite sign to r²SCAN+rVV10.", "zero_point_term_to_add_eV": {"r²SCAN+rVV10": -0.04}}, {"quantity": "reverse barrier", "definition": "The energy of the saddle less that of the path's end.", "eV": {"r²SCAN+rVV10": 0.22, "HSE06-D3(BJ)": 0.24, "rev-vdW-DF2": 0.19, "RPBE": 0.17}, "agreement": "The slab's 3 methods with dispersion span 0.05 eV, or 23% of r²SCAN+rVV10's value.", "zero_point_term_to_add_eV": {"r²SCAN+rVV10": -0.1}}, {"quantity": "largest rise", "definition": "Each method's own largest rise from one state to a later one, between the reactants and the products, among the states that it calculated. In r²SCAN+rVV10 it's from the adsorbed complex to the products apart.", "eV": {"r²SCAN+rVV10": 0.66, "HSE06-D3(BJ)": 0.78, "rev-vdW-DF2": 0.61, "RPBE": 1.03}, "agreement": "The slab's 3 methods with dispersion span 0.17 eV, or 26% of r²SCAN+rVV10's value.", "zero_point_term_to_add_eV": {"r²SCAN+rVV10": -0.1}}, {"quantity": "adsorption energy", "definition": "The energy of the adsorbed complex less that of the reactants apart. It's negative where the gas binds, before it reacts. Only places near the reacting sites were searched.", "eV": {"r²SCAN+rVV10": -0.9, "HSE06-D3(BJ)": -1.04, "rev-vdW-DF2": -0.81, "RPBE": -0.01}, "agreement": "The slab's 3 methods with dispersion agree on the sign, and span 0.23 eV, or 26% of r²SCAN+rVV10's value.", "zero_point_term_to_add_eV": {"r²SCAN+rVV10": 0.05}}, {"quantity": "reaction energy", "definition": "The energy of the products apart less that of the reactants apart. It's negative where the step releases energy. The surface after was relaxed from this path's end, and may not be in its lowest form.", "eV": {"r²SCAN+rVV10": -0.24, "HSE06-D3(BJ)": -0.29, "rev-vdW-DF2": -0.19, "RPBE": 0.39}, "agreement": "The slab's 3 methods with dispersion agree on the sign, and span 0.10 eV, or 42% of r²SCAN+rVV10's value. RPBE, without dispersion, has the opposite sign to r²SCAN+rVV10.", "zero_point_term_to_add_eV": {"r²SCAN+rVV10": -0.06}}, {"quantity": "reaction energy before anything leaves", "definition": "The energy of the path's end less that of the reactants apart.", "eV": {"r²SCAN+rVV10": -0.63, "HSE06-D3(BJ)": -0.5, "rev-vdW-DF2": -0.39, "RPBE": 0.85}, "agreement": "The slab's 3 methods with dispersion agree on the sign, and span 0.24 eV, or 38% of r²SCAN+rVV10's value. RPBE, without dispersion, has the opposite sign to r²SCAN+rVV10.", "zero_point_term_to_add_eV": {"r²SCAN+rVV10": 0.06}}, {"quantity": "desorption energy of what leaves", "definition": "The energy of the products apart less that of the path's end. It includes the surface's relaxation afterwards, and no barrier to it was searched for.", "eV": {"r²SCAN+rVV10": 0.39, "HSE06-D3(BJ)": 0.21, "rev-vdW-DF2": 0.19, "RPBE": -0.46}, "agreement": "The slab's 3 methods with dispersion agree on the sign, and span 0.20 eV, or 51% of r²SCAN+rVV10's value. RPBE, without dispersion, has the opposite sign to r²SCAN+rVV10.", "zero_point_term_to_add_eV": {"r²SCAN+rVV10": -0.12}}], "rate_constants": {"about": "log₁₀ of rates in s⁻¹ over one saddle at one site, by harmonic transition-state theory. Each takes its method's energies, and r²SCAN+rVV10's quantum vibrations of the atoms that the zero-point terms cover, with those under 50 cm⁻¹ raised to that. The spread is that of the methods with dispersion. It isn't the whole error, since tunnelling, other paths, anharmonic motion and the other atoms' entropy are left out. None is given where a barrier is too low for the theory, or from a molecule that the method binds by under 3kT. They haven't been checked against measurements, and aren't rates of growth or etching.", "tables": [{"of": "From the gas over the saddle. It's for a free site and an ideal gas at 1 Torr, and holds while adsorbed molecules mostly desorb again. None is given where they would mostly fill the site. The products lie above this saddle, so the whole step can be far slower.", "rates": [{"celsius": 100, "log10_per_second": {"r²SCAN+rVV10": null, "HSE06-D3(BJ)": null, "rev-vdW-DF2": 2.6, "RPBE": -13.9}}, {"celsius": 200, "log10_per_second": {"r²SCAN+rVV10": 4.4, "HSE06-D3(BJ)": 2.7, "rev-vdW-DF2": 2.1, "RPBE": -11.0}, "spread_in_decades": 2.3}, {"celsius": 300, "log10_per_second": {"r²SCAN+rVV10": 3.6, "HSE06-D3(BJ)": 2.3, "rev-vdW-DF2": 1.7, "RPBE": -9.1}, "spread_in_decades": 1.9}, {"celsius": 400, "log10_per_second": {"r²SCAN+rVV10": 3.1, "HSE06-D3(BJ)": 2.0, "rev-vdW-DF2": 1.5, "RPBE": -7.7}, "spread_in_decades": 1.6}]}, {"of": "From the adsorbed complex over the saddle. The molecule can desorb instead, so this doesn't rank gases by how readily they react. The products lie above this saddle, so the whole step can be far slower.", "rates": [{"celsius": 100, "log10_per_second": {"r²SCAN+rVV10": 6.9, "HSE06-D3(BJ)": 3.0, "rev-vdW-DF2": 5.3, "RPBE": null}, "spread_in_decades": 3.9}, {"celsius": 200, "log10_per_second": {"r²SCAN+rVV10": 8.1, "HSE06-D3(BJ)": 5.0, "rev-vdW-DF2": 6.8, "RPBE": null}, "spread_in_decades": 3.1}, {"celsius": 300, "log10_per_second": {"r²SCAN+rVV10": 8.9, "HSE06-D3(BJ)": 6.3, "rev-vdW-DF2": 7.8, "RPBE": null}, "spread_in_decades": 2.6}, {"celsius": 400, "log10_per_second": {"r²SCAN+rVV10": 9.4, "HSE06-D3(BJ)": 7.2, "rev-vdW-DF2": 8.5, "RPBE": null}, "spread_in_decades": 2.2}]}, {"of": "Backwards from the path's end over the saddle. The molecule can desorb instead, so this doesn't rank gases by how readily they react.", "rates": [{"celsius": 100, "log10_per_second": {"r²SCAN+rVV10": 11.0, "HSE06-D3(BJ)": null, "rev-vdW-DF2": null, "RPBE": null}}, {"celsius": 200, "log10_per_second": {"r²SCAN+rVV10": 11.3, "HSE06-D3(BJ)": null, "rev-vdW-DF2": null, "RPBE": null}}, {"celsius": 300, "log10_per_second": {"r²SCAN+rVV10": 11.6, "HSE06-D3(BJ)": null, "rev-vdW-DF2": null, "RPBE": null}}, {"celsius": 400, "log10_per_second": {"r²SCAN+rVV10": 11.7, "HSE06-D3(BJ)": null, "rev-vdW-DF2": null, "RPBE": null}}]}]}, "notes": ["A separate search over sites and conformers found no product of this equation alone that lies more than 0.05 eV below this path's."], "states": {"about": "All of these are r²SCAN+rVV10's, unless a key names another method. An atom's number is its place in the cell, and a bonded neighbour is any atom within about 1.3 times the sum of the covalent radii, which at a saddle can be a mere contact. Energies count from the surface before the step, with any arriving gas far away. An imaginary wavenumber is from DFT's curvature along a direction that the optimiser's model gave, so its size is a lower limit. Stiff vibrations are the harmonic ones above 1300 cm⁻¹, of the atoms around the reacting bonds alone. A slab's gap and edges are those of the whole thin slab at its k-points, surface states and underside included, so they aren't the material's own. Those points omit Γ, so they can overstate even the slab's gap, and serve only to compare states. Where a molecule has no bound empty level, its LUMO is a state of its box. The dipole is the whole cell's, and is positive where its positive end is on top.", "in_order": [{"state": "the surface before the step", "is": "a minimum", "lengths_Å": {"Ti108–O119": 1.75}, "stiff_vibrations_per_cm": [3099], "bonded_neighbours_Å": {"Ti108": "O119 1.75, O112 1.81, O96 1.97, O97 1.99, O90 2.03", "O119": "H122 0.99, Ti108 1.75"}, "bader_charges_e": {"Ti108": 2.31, "O119": -1.13}, "gap_eV": {"r²SCAN+rVV10": 3.1, "HSE06-D3(BJ)": 4.25}, "band_edges_from_the_vacuum_eV": {"r²SCAN+rVV10": {"highest_filled": -8.0, "lowest_empty": -4.9}, "HSE06-D3(BJ)": {"highest_filled": -8.79, "lowest_empty": -4.54}}, "dipole_e_Å": 0.01}, {"state": "the arriving gas", "is": "a molecule of C₆H₆O", "lengths_Å": {"O127–H134": 0.96}, "bonded_neighbours_Å": {"O127": "H134 0.96, C128 1.36", "H134": "O127 0.96"}, "bader_charges_e": {"O127": -1.15, "H134": 0.58}, "homo_lumo_gap_eV": {"r²SCAN+rVV10": 4.66, "HSE06-D3(BJ)": 5.45}}, {"state": "the adsorbed complex", "is": "a minimum off the path, the lowest that was found with the gas whole, which may lie at another site", "energy_eV": -0.9, "lengths_Å": {"O127–H134": 0.98, "O127–H126": 1.72, "H134–O117": 1.85}, "bonded_neighbours_Å": {"O117": "H120 1.00, Ti107 1.82", "H126": "O123 0.99", "O127": "H134 0.98, C128 1.37", "H134": "O127 0.98"}, "bader_charges_e": {"O117": -1.21, "H126": 0.64, "O127": -1.21, "H134": 0.63, "sum over the atoms from the gas": 0.03}, "gap_eV": {"r²SCAN+rVV10": 1.16, "HSE06-D3(BJ)": 1.98}, "dipole_e_Å": -0.06}, {"state": "the path's start", "is": "a minimum", "energy_eV": -0.51, "lengths_Å": {"H134–O119": 2.02, "Ti108–O127": 2.19, "O127–H134": 0.98, "Ti108–O119": 2.17}, "other_bonds_since_the_reactants": "Ti104–O119 formed"}, {"state": "the saddle", "is": "a saddle", "energy_eV": -0.42, "lengths_Å": {"H134–O119": 1.29, "Ti108–O127": 2.02, "O127–H134": 1.14, "Ti108–O119": 2.42}, "angles_deg": {"O127–H134–O119": 148, "Ti108–O119–H134": 65, "H134–O127–Ti108": 84, "O119–Ti108–O127": 63}, "imaginary_wavenumber_per_cm": 502, "bonded_neighbours_Å": {"Ti108": "O112 1.76, O96 1.91, O90 1.96, O97 2.00, O127 2.02, O119 2.42", "O119": "H122 0.97, Ti104 2.09, Ti108 2.42", "O127": "H134 1.14, C128 1.38, Ti108 2.02", "H134": "O127 1.14"}, "bader_charges_e": {"Ti108": 2.32, "O119": -1.24, "O127": -1.22, "H134": 0.64}, "gap_eV": {"r²SCAN+rVV10": 1.56, "HSE06-D3(BJ)": 2.35}, "dipole_e_Å": 0.18, "other_bonds_since_the_reactants": "Ti104–O119 formed"}, {"state": "the path's end", "is": "a minimum", "energy_eV": -0.63, "lengths_Å": {"H134–O119": 0.99, "Ti108–O127": 1.86, "O127–H134": 1.82, "Ti108–O119": 2.41}, "bonded_neighbours_Å": {"Ti108": "O112 1.78, O127 1.86, O96 1.92, O97 2.03, O90 2.05, O119 2.41", "O119": "H122 0.97, H134 0.99, Ti104 2.22, Ti108 2.41", "O127": "C128 1.36, Ti108 1.86", "H134": "O119 0.99"}, "bader_charges_e": {"Ti108": 2.32, "O119": -1.24, "O127": -1.19, "H134": 0.65}, "gap_eV": {"r²SCAN+rVV10": 1.34, "HSE06-D3(BJ)": 2.08}, "dipole_e_Å": 0.15, "other_bonds_since_the_reactants": "Ti104–O119 formed"}, {"state": "the surface after the step", "is": "a minimum", "lengths_Å": {"Ti108–O127": 1.86}, "bonded_neighbours_Å": {"Ti108": "O112 1.77, O127 1.86, O96 1.94, O97 1.98, O90 2.01", "O127": "C128 1.37, Ti108 1.86"}, "bader_charges_e": {"Ti108": 2.3, "O127": -1.19}, "gap_eV": {"r²SCAN+rVV10": 1.38, "HSE06-D3(BJ)": 2.13}, "band_edges_from_the_vacuum_eV": {"r²SCAN+rVV10": {"highest_filled": -6.24, "lowest_empty": -4.86}, "HSE06-D3(BJ)": {"highest_filled": -6.65, "lowest_empty": -4.52}}, "dipole_e_Å": 0.04}, {"state": "the leaving gas", "is": "a molecule of H₂O", "lengths_Å": {"H134–O119": 0.96}, "stiff_vibrations_per_cm": [1641, 3811, 3915], "bonded_neighbours_Å": {"O119": "H134 0.96, H122 0.96", "H134": "O119 0.96"}, "bader_charges_e": {"O119": -1.14, "H134": 0.57}, "homo_lumo_gap_eV": {"r²SCAN+rVV10": 7.22, "HSE06-D3(BJ)": 7.97}}]}, "structures": {"about": "Positions in Å of the reacting groups and the atoms that hold them, with the vacuum along +z. The slab is periodic in its plane, so two bonded atoms may be printed a cell apart. The minima and saddles are r²SCAN+rVV10's.", "the path's start": "O90 7.54 5.76 13.53; O96 9.44 5.65 15.14; O97 5.61 5.68 15.14; Ti104 7.61 1.59 15.59; Ti108 7.58 5.86 15.45; O112 7.54 7.61 15.91; O119 7.38 3.70 15.49; H122 6.41 3.70 15.43; O127 7.52 5.22 17.54; C128 6.45 5.41 18.41; C129 6.01 6.70 18.65; C130 4.94 6.88 19.50; C131 4.32 5.80 20.11; C132 4.78 4.51 19.86; C133 5.85 4.31 19.00; H134 7.66 4.25 17.41; H135 6.50 7.53 18.15; H136 4.58 7.89 19.69; H137 3.48 5.95 20.77; H138 4.29 3.66 20.31; H139 6.21 3.31 18.77", "the saddle": "O90 7.54 5.74 13.55; O96 9.43 5.71 15.13; O97 5.63 5.70 15.15; Ti104 7.62 1.52 15.61; Ti108 7.58 5.99 15.48; O112 7.54 7.69 15.97; O119 7.33 3.59 15.64; H122 6.39 3.66 15.40; O127 7.45 5.19 17.34; C128 6.47 5.31 18.29; C129 6.00 6.58 18.64; C130 4.99 6.68 19.59; C131 4.45 5.54 20.18; C132 4.94 4.29 19.82; C133 5.95 4.16 18.88; H134 7.40 4.20 16.78; H135 6.41 7.45 18.16; H136 4.61 7.66 19.86; H137 3.66 5.63 20.91; H138 4.52 3.39 20.27; H139 6.34 3.20 18.59", "the path's end": "O90 7.54 5.73 13.56; O96 9.43 5.73 15.15; O97 5.63 5.69 15.15; Ti104 7.60 1.42 15.56; Ti108 7.58 6.02 15.59; O112 7.54 7.75 15.99; O119 7.35 3.62 15.55; H122 6.40 3.73 15.37; O127 7.39 5.40 17.33; C128 6.43 5.49 18.29; C129 5.85 6.72 18.60; C130 4.84 6.77 19.55; C131 4.42 5.61 20.20; C132 5.02 4.40 19.89; C133 6.03 4.33 18.94; H134 7.42 3.77 16.52; H135 6.17 7.61 18.08; H136 4.38 7.72 19.79; H137 3.63 5.66 20.94; H138 4.69 3.49 20.39; H139 6.50 3.39 18.69"}, "run_times": ["search for the step's paths with the learned potential PET-MAD and D3(BJ) (139 atoms): 6,451 s on 16 vCPUs (AMD EPYC).", "first guesses at the step's saddles with the learned potential PET-MAD and D3(BJ) (139 atoms): 416 s on 16 vCPUs (Intel Xeon).", "searches for saddles and their ends with a learned potential, and not DFT, 3 runs (139 atoms): 35 to 395 s each on one shared H100.", "turning groups about their bonds, with no energies: 2 s on 4 vCPUs (Intel Xeon).", "relaxations with a learned potential, and not DFT, 2 runs (136 to 139 atoms): 52 to 63 s each on one shared H100.", "checks of the proposed structures with the learned potential PET-MAD and D3(BJ), 2 runs (139 atoms): 88 to 740 s each on 8 vCPUs (AMD EPYC, Intel Xeon).", "r²SCAN+rVV10 relaxation in our DFT code, with the learned potential PET-MAD choosing the steps, 12 runs (126 to 139 atoms): 74 to 484 s each on 16 vCPUs (AMD EPYC, Intel Xeon).", "r²SCAN+rVV10 single point in our DFT code, with a search for lower electronic states, 15 runs (126 to 139 atoms): 214 to 1,354 s each on 16 vCPUs (AMD EPYC, AMD EPYC 9755, Intel Xeon).", "r²SCAN+rVV10 relaxation of a molecule in our DFT code, with the learned potential PET-MAD choosing the steps, 2 runs (3 to 13 atoms): 12 to 36 s each on 8 vCPUs (AMD EPYC).", "r²SCAN+rVV10 single point of a molecule in our DFT code, with a search for lower electronic states, 2 runs (3 to 13 atoms): 17 to 88 s each on 8 vCPUs (AMD EPYC 9755).", "r²SCAN+rVV10 search for saddles and their ends in our DFT code, with the learned potential PET-MAD choosing the steps (139 atoms): 1,972 s on 16 vCPUs (AMD EPYC).", "search for the lowest product with the learned potential PET-MAD and D3(BJ) (139 atoms): 686 s on 16 vCPUs (Intel Xeon).", "rev-vdW-DF2 single point of a molecule in our DFT code, with a search for lower electronic states, 2 runs (3 to 13 atoms): 11 to 60 s each on 8 vCPUs (Intel Xeon).", "RPBE single point of a molecule in our DFT code, with a search for lower electronic states, 2 runs (3 to 13 atoms): 8 to 18 s each on 8 vCPUs (AMD EPYC).", "HSE06-D3(BJ) single point of a molecule in our DFT code, with a search for lower electronic states, 2 runs (3 to 13 atoms): 13 to 37 s each on 8 vCPUs (AMD EPYC, Intel Xeon).", "rev-vdW-DF2 single point in our DFT code, with a search for lower electronic states (126 atoms): 97 s on 16 vCPUs (AMD EPYC).", "RPBE single point in our DFT code, with a search for lower electronic states (126 atoms): 88 s on 16 vCPUs (AMD EPYC).", "HSE06-D3(BJ) single point in our DFT code, with a search for lower electronic states (126 atoms): 38 s on one H200.", "rev-vdW-DF2 single points on 4 structures in our DFT code, with a search for lower electronic states (139 atoms): 621 s on 16 vCPUs (AMD EPYC).", "RPBE single points on 4 structures in our DFT code, with a search for lower electronic states (139 atoms): 688 s on 16 vCPUs (AMD EPYC).", "HSE06-D3(BJ) single points on 4 structures in our DFT code, with a search for lower electronic states (139 atoms): 151 s on one H100.", "r²SCAN+rVV10 force constants by finite differences in our DFT code, 5 runs (126 to 139 atoms): 685 to 7,793 s each on 16 vCPUs (AMD EPYC, Intel Xeon).", "r²SCAN+rVV10 force constants by finite differences in our DFT code, 2 runs (3 to 13 atoms): 46 to 335 s each on 8 vCPUs (AMD EPYC, Intel Xeon)."]}